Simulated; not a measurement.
{"formula": "KCuNpS3", "space_group": "Cmcm", "property": "relaxed structure and formation energy", "method": {"name": "r²SCAN", "program": "dft", "known_error": "On compounds of Pa to Cm in our tests, with or without rVV10, it missed over 50 measured formation enthalpies by 0.07 to 0.08 eV per atom and 147 volumes by 2.2% on average."}, "notes": ["A learned potential took the relaxation's first steps, and DFT finished it. No distortion of lower symmetry was looked for, except any that an order of spins or orbitals brings, so the crystal may be unstable against one.", "The values with spin–orbit coupling rest on a further run, with no atom moved and the spins started along c. All the others leave it out. With Pa to Cm we haven't tested the coupling's effect on the formation energy against measurement, and it can differ much between functionals and between programs.", "The hull is built from a list of measured and predicted phases of these elements, in the same method. Most of those were relaxed by a learned potential and then loosely by DFT, which in a few left the potential's cell as it was.", "In our tests the cohesive energies of 22 transition metals missed by 0.4 eV per atom on average, and a compound carries its elements' errors in proportion.", "In our tests the cohesive energies of Th to Cm missed by up to 1 eV per atom.", "A label such as S1 counts that element's sites, in the structure's order.", "The formation energy is relative to bcc K, fcc Cu, α-Np and orthorhombic S₈.", "Our list of phases has no other structure of this formula, so none was compared.", "A partly filled 5f shell has several states in r²SCAN, and a calculation can end in one that is up to 0.1 eV per atom above the lowest, with another gap and another ranking of the magnetic orders.", "The moments on neptunium are the spins alone, without the orbital moment, which opposes the spin and is usually as large or larger. The real moments on neptunium, and their order, may be quite different, or they may vanish.", "Neptunium has no stable isotope, so this crystal is radioactive.", "r²SCAN can choose the wrong magnetic order, or give one to a crystal that really has none."], "caution": "Some of these results are doubtful; see the notes after them.", "structure": {"cell": {"a": 3.982, "b": 13.916, "c": 10.31}, "sites": [["K", "4c", 0, 0.2569, 0.25], ["Cu", "4c", 0, 0.5329, 0.25], ["Np", "4a", 0, 0, 0], ["S", "4c", 0, 0.939, 0.25], ["S", "8f", 0, 0.3768, 0.5644]], "relaxed_in": "r²SCAN", "before_relaxation": {"source": "a measured one from the Crystallography Open Database", "space_group": "Cmcm", "cell": {"a": 3.962, "b": 13.862, "c": 10.234}, "sites": [["K", "4c", 0, 0.2572, 0.25], ["Cu", "4c", 0, 0.5343, 0.25], ["Np", "4a", 0, 0, 0], ["S", "4c", 0, 0.9369, 0.25], ["S", "8f", 0, 0.3747, 0.5601]]}}, "values": {"formation_energy_eV_per_atom": -1.548, "energy_above_hull_meV_per_atom": 0, "cohesive_energy_eV_per_atom": 4.54, "band_gap_eV": 0.93, "gap_is_direct": false, "least_direct_gap_eV": 0.95, "density_g_per_cm3": 5.07, "volume_Å3_per_atom": 23.8, "magnetic_order": "ferromagnetic", "kind_of_order_is_decided_in_this_method": false, "net_moment_μB_per_formula_unit": 3.0, "formation_energy_with_spin_orbit_eV_per_atom": -1.539, "band_gap_with_spin_orbit_eV": 0.85, "dimensions_of_bonding": 3, "is_polar": false, "nearest_neighbours_Å": {"Cu–S": 2.29, "Np–S": 2.71, "K–S": 3.22}, "neighbours": {"K": "8 S (2 at 3.22, 4 at 3.33 and 2 at 3.65 Å)", "Cu": "4 S (2 at 2.29 and 2 at 2.38 Å) and 4 Np at 3.29 Å [CuS₄ tetrahedron]", "Np": "6 S at 2.71 Å and 4 Cu at 3.29 Å [NpS₆ octahedron, angles 85 to 95°]", "S1": "2 Cu at 2.38 Å (113° apart), 2 Np at 2.71 Å and 2 K at 3.22 Å", "S2": "1 Cu at 2.29 Å, 2 Np at 2.71 Å and 3 K (2 at 3.33 and 1 at 3.65 Å)"}, "shortest_distances_of_other_pairs_Å": {"K–Cu": 3.7, "K–K": 3.98, "Cu–Cu": 3.98, "Np–Np": 3.98}, "lowest_mixture_of_other_formulas": [{"formula": "K2Cu2NpS4", "space_group": "C2/m", "share_of_atoms": 0.7, "formation_energy_eV_per_atom": -1.34, "structure_is_from": "Alexandria"}, {"formula": "Np3S5", "space_group": "Pnma", "share_of_atoms": 0.133, "formation_energy_eV_per_atom": -2.105, "structure_is_from": "the Materials Project"}, {"formula": "KNp2S6", "space_group": "Immm", "share_of_atoms": 0.1, "formation_energy_eV_per_atom": -1.582, "structure_is_by_analogy": true}, {"formula": "Cu2Np3S7", "space_group": "P6_3", "share_of_atoms": 0.067, "formation_energy_eV_per_atom": -1.512, "structure_is_by_analogy": true}], "energy_above_that_mixture_meV_per_atom": -70}, "measured": ["Measured at an unlisted temperature: a = 3.962 Å, b = 13.862 Å and c = 10.234 Å (Wells et al., Inorganic Chemistry, 2009; COD 4303822). The relaxed volume is 1.6% larger. In the measured cell, the relaxed fractional coordinates put every atom within 0.06 Å of its measured place.", "Measured: volume 23.42 Å³/atom (296 K, diffraction)."], "notes_on_the_results": {"notes": ["Through its 4 S, Cu shares edges with 4 Np, and corners with 2 Cu (Cu–S–Cu 113°). Through its 6 S, Np shares edges with 4 Cu and 2 Np, and corners with 2 Np (Np–S–Np 144°). That count leaves out K.", "The relaxed crystal is itself among the listed phases, one from the Materials Project, and the Materials Project or the COD lists a sample in its space group.", "The magnetic order is undecided, since the states that were compared may fill their orbitals differently.", "An earlier run with moments ended about 31 meV per atom below the ground state that is given, in a state of the electrons that the final runs didn't find again. So the crystal's energy is probably too high by about that, and the differences between its magnetic orders are in doubt.", "The band gap is indirect, from a point near k = (0.43, 1, 0) to the zone-boundary point k = (0, 1, 0). Both edges of the gap belong to the majority spin. The least direct gap within one spin lies at the zone-boundary point k = (0, 1, 0). r²SCAN puts the filled 5f levels of neptunium too high and the empty ones too low, so the real gap may be much wider than r²SCAN's. Here k is in the reciprocal axes of the conventional cell."]}, "run_times": {"relaxation_and_ground_state": ["r²SCAN single point, 5 runs (12 atoms): from 17 s (80 k-points, light settings) to 3.3 min (48 k-points, spin-polarised) on 4 vCPUs (AMD EPYC), summing to 7.1 min.", "r²SCAN single point, 12 runs (spin-polarised): from 35 s (24 atoms, 40 k-points, light settings) to 3.7 min (24 atoms, 72 k-points) on 16 vCPUs (AMD EPYC), summing to 17 min.", "r²SCAN relaxation, 5 runs (spin-polarised): from 71 s (24 atoms, 40 k-points, 2 steps) to 4.7 min (24 atoms, 20 k-points, 4 steps) on 16 vCPUs (AMD EPYC), summing to 12 min.", "r²SCAN single point with band energies, 2 runs (12 atoms, 144 k-points, spin-polarised): 1.9 min (bands at 99 k-points) and 2.1 min (bands at 17 k-points) on 16 vCPUs (AMD EPYC).", "r²SCAN single point with band energies (12 atoms, 40 k-points, bands at 15 k-points, spin-polarised): 4.0 min on 4 vCPUs (AMD EPYC).", "r²SCAN+SOC single point with band energies (12 atoms, 40 k-points, bands at 15 k-points): 2.3 min on 16 vCPUs (AMD EPYC).", "Together these used 10 vCPU-hours."]}}